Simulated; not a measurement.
{"formula": "Ca2SiO4", "space_group": "I4/mmm", "property": "point defect", "of": {"defect": "Li on Ca's site"}, "method": {"name": "HSE06 supercell at one k-point, with the atoms held where r²SCAN left them after a search in PBEsol, and corrected for its size", "program": "VASP 6.6.1, with our DFT code for the band gap and the permittivities, and pydefect 0.10.1 for the correction", "known_error": "Only two deep acceptors' levels were checked, which were 0.06 and 0.13 eV deeper than measured; it binds localised holes less deeply than our study in r²SCAN, by up to 2 eV in the widest gaps."}, "notes": ["Charges from +1 to −1 were calculated, in a supercell of 63 atoms whose images lie 9.5 Å apart. There, at one mean-value k-point, away from Γ, VASP relaxed ten defect structures with PBEsol, and then, with r²SCAN, the best at each charge that the defect held. A relaxation stops, often at its first step in the second functional, once it is predicted to gain under 4 meV more in the first or 8 meV in the second, and that gain is counted. One that runs out of steps may have up to 50 meV left. The size correction (after Kumagai and Oba) uses a static permittivity of 11.7 to 16.3 by axis.", "Only the nearest neighbours are listed, so longer bonds may be left out.", "The remaining notes are on the crystal's structure and ground state.", "The gap in r²SCAN is typically 20 to 30% too narrow, by our tests."], "caution": "Some of these results are doubtful; see the notes after them.", "structure": {"cell": {"a": 3.567, "c": 11.637}, "sites": [["Ca", "4e", 0, 0, 0.3538], ["Si", "2a", 0, 0, 0], ["O", "4c", 0, 0.5, 0], ["O", "4e", 0, 0, 0.1553]], "relaxed_in": "r²SCAN", "starting_structure": "a calculated one from the Materials Project"}, "values": {"host_band_gap_eV": 6.13, "stable_charges": [0, -1], "further_charges_may_be_stable": true, "transition_levels": [{"charges": "0/-1", "above_valence_band_eV": null, "below_conduction_band_eV": null}]}, "ground_state": {"method": "r²SCAN", "program": "our DFT code", "energy_above_hull_meV_per_atom": 153, "magnetic_order": "none"}, "notes_on_the_results": {"notes": ["VASP then ran HSE06 on two of the defect's structures and on the perfect cell, with the atoms held. Those are the states that were stable in r²SCAN or might become so, and the hybrid hasn't tested any other charge. The valence-band top is the perfect cell's highest level, moved by r²SCAN's step from its k-point to the true top, and the gap of 6.1 eV is HSE06's by our DFT code.", "As the Fermi level rises through the gap, the defect's charge goes from 0 to −1. (0/−1) isn't settled: at a charge of 0, the study in r²SCAN, with self-interaction taken out, traps its hole, and the hybrid binds it less than that study does, and by under 0.6 eV if at all, on a structure from that study. It isn't known whether the defect can turn positive.", "Counting from the valence-band top, the study from r²SCAN's energies, in the same gap, has (0/−1) at 0.93 eV. That study's energy at a charge of 0 isn't plain r²SCAN's, whose self-interaction tends to spread a carrier. The trapped hole's energy is taken from its orbital, as calculated in the same structure without that carrier.", "At a charge of −1, it has 6 O at 2.16 to 2.61 Å, where Ca had 9 O at 2.31 to 2.52 Å (of which 3 O are now 2.82 to 2.87 Å away), and lies 0.4 Å off the site.", "With self-interaction taken out, the study in r²SCAN traps a hole 0.93 eV from the valence-band top, at a charge of 0. Methods can differ by half an eV or more on such a carrier, even on one structure.", "These further numbers aren't settled. A state at a charge of 0 isn't counted, since a carrier is bound less than in r²SCAN with its self-interaction taken out. If it is counted, then by HSE06's own states, at 0 and −1, (0/−1) lies 0.41 eV above the valence-band top.", "No starting structure put a second hole into the first one's distortion, so a state with two may lie lower than any here, which would deepen its level or add one.", "HSE06 often makes so wide a gap too narrow, by a few tenths of an eV or, in the widest, by over 2 eV, so levels may lie further from one edge or both than is given, and one just inside the true gap may be missed.", "The remaining notes are on the crystal's structure and ground state.", "The crystal lies 153 meV per atom above another structure of this formula, a measured one (COD 9014595) in space group Pnma."]}, "run_times": {"this_property": ["Our DFT code, r²SCAN single point (7 atoms, 147 k-points): 5 s on 4 vCPUs (AMD EPYC).", "Our DFT code, HSE06 single point with band energies (7 atoms, 64 k-points, bands at 2 k-points): 86 s on 16 vCPUs (AMD EPYC).", "Our DFT code, r²SCAN single point with band energies (7 atoms, 243 k-points, bands at 4 k-points): 5 s on 4 vCPUs (AMD EPYC).", "Our DFT code, r²SCAN DFPT Γ-point phonons, permittivity and Born charges with their ground state (7 atoms, 147 k-points, further k-points of its own for the field's response): 17 s on 4 vCPUs (AMD EPYC).", "pydefect, finite-size charge corrections, 26 runs: 2 to 3 s each on 4 vCPUs, summing to 56 s.", "Its runs, timed or not, include those on the perfect crystal, and the semilocal search for the defect's structures."]}}